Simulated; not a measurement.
{"formula": "Co3RuSb8", "space_group": "P2/m", "property": "electric field gradients and quadrupole couplings", "method": {"name": "r²SCAN", "program": "dft", "known_error": "In our tests on 74 crystals, 83 quadrupole couplings of various elements lay typically 10% from the measured ones, and within 25% four times in five, though small ones can be far off."}, "notes": ["The gradients are for atoms at rest. Vzz is the tensor's principal value of largest size. A coupling is the size of eQVzz/h, for the isotope's tabulated quadrupole moment Q (Stone, IAEA, INDC(NDS)-0833, 2021). A site's number counts its element's sites in the structure's order.", "Spin–orbit coupling is left out, which can move the gradients at and beside Sb. In our tests it moved some heavy elements' by next to nothing, and Bi's in Bi₂Se₃ by over half.", "The remaining notes are on the crystal's structure and ground state.", "r²SCAN puts the magnetic metals Cr, Fe and Co too low in energy beside many of their compounds, so one that has been made can seem unstable, most of all where that element is among its competing phases."], "caution": "Some of these results are doubtful; see the notes after them.", "values": {"sites": {"Co1": {"Vzz_1e21_V_per_m2": -2.03, "asymmetry": 0.19, "isotope": "59Co", "quadrupole_coupling_size_MHz": 20.6, "highest_NQR_line_MHz": 4.41}, "Co2": {"Vzz_1e21_V_per_m2": -1.77, "asymmetry": 0.53, "isotope": "59Co", "quadrupole_coupling_size_MHz": 17.9, "highest_NQR_line_MHz": 3.73}, "Ru": {"Vzz_1e21_V_per_m2": 16.6, "asymmetry": 0.68, "isotope": "101Ru", "quadrupole_coupling_size_MHz": 184, "highest_NQR_line_MHz": 51.4}, "Sb1": {"Vzz_1e21_V_per_m2": -20.3, "asymmetry": 0.46, "Vzz_axis": "at 15° to its shortest bond (to Co)", "isotope": "121Sb", "quadrupole_coupling_size_MHz": 266, "highest_NQR_line_MHz": 77.0}, "Sb2": {"Vzz_1e21_V_per_m2": -23.6, "asymmetry": 0.32, "Vzz_axis": "towards a neighbouring Ru", "isotope": "121Sb", "quadrupole_coupling_size_MHz": 310, "highest_NQR_line_MHz": 91.1}, "Sb3": {"Vzz_1e21_V_per_m2": -20.5, "asymmetry": 0.37, "Vzz_axis": "at 15° to its shortest bond (to Co)", "isotope": "121Sb", "quadrupole_coupling_size_MHz": 269, "highest_NQR_line_MHz": 78.7}, "Sb4": {"Vzz_1e21_V_per_m2": -22.1, "asymmetry": 0.59, "Vzz_axis": "at 19° to its shortest bond (to Co)", "isotope": "121Sb", "quadrupole_coupling_size_MHz": 290, "highest_NQR_line_MHz": 82.0}}}, "structure": {"cell": {"a": 5.701, "b": 3.324, "c": 12.951, "beta": 90.1}, "sites": [["Co", "1a", 0, 0, 0], ["Co", "2n", 0.4975, 0.5, 0.7542], ["Ru", "1c", 0, 0, 0.5], ["Sb", "2m", 0.199, 0, 0.1771], ["Sb", "2m", 0.1991, 0, 0.6847], ["Sb", "2n", 0.3011, 0.5, 0.9307], ["Sb", "2n", 0.3178, 0.5, 0.4242]], "relaxed_in": "r²SCAN", "starting_structure": "a calculated one, made by putting other elements into a structure from the Materials Project or the Crystallography Open Database and relaxing it with the learned potential PET-OMat"}, "ground_state": {"method": "r²SCAN", "program": "dft", "energy_above_hull_meV_per_atom": 43, "magnetic_order": "none"}, "notes_on_the_results": {"notes": ["By Löwdin's projections, Sb2's p orbital along the axis of Vzz holds 1.23 electrons, and the two across it 1.03 each on average; Sb3's p orbital along the axis of Vzz holds 1.24 electrons, and the two across it 1.05 each on average; Sb4's p orbital along the axis of Vzz holds 1.22 electrons, and the two across it 1.02 each on average. These counts move charge from anions to cations, so they compare only between sites with like neighbours, and to about 0.03 electron. In our tests such counts followed large changes of a gradient, but not always those of about 10%.", "At Co1, Co2 and Ru, a coarser mesh of k-points may change the gradient by up to a quarter, or by 0.04 × 10²¹ V/m² where it is small."]}, "run_times": {"this_property": ["r²SCAN single point with electric field gradients, 2 runs (12 atoms): 13 s (360 k-points) and 39 s (768 k-points) on 16 vCPUs.", "r²SCAN single point (12 atoms, 360 k-points): 32 s on 16 vCPUs (AMD EPYC).", "Together these used 22 vCPU-minutes."]}}